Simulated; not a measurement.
{"formula": "Co2RuIr2", "space_group": "P-3m1", "property": "Mössbauer parameters", "of": {"nucleus": "193Ir"}, "method": {"name": "r²SCAN", "program": "dft", "known_error": "These runs use the DFT code's usual PAW data, as the ground state did."}, "notes": ["The hyperfine field rests on the calculated magnetic order, leaves out its orbital and dipolar parts, which can be as large, and isn't given as a value. It has hardly been tested at this nucleus, and may be several times off.", "Spin–orbit coupling is left out, which can move the gradients at and beside Ir. In our tests it moved some heavy elements' by next to nothing, and Bi's in Bi₂Se₃ by over half.", "The gradients are those of the magnetic state, whose order, uneven filling of the orbitals or slight distortion can give a site a gradient or an asymmetry that the structure's symmetry forbids.", "The remaining notes are on the crystal's structure and ground state.", "r²SCAN puts the magnetic metals Cr, Fe and Co too low in energy beside many of their compounds, so one that has been made can seem unstable, most of all where that element is among its competing phases.", "r²SCAN can give a metal moments that are too large, or that the real one lacks, and can choose the wrong order."], "caution": "The crystal's structure or ground state is in some doubt; see the notes after the results.", "values": {"sites": {"Ir": {"isomer_shift_mm_per_s": 0.71, "quadrupole_splitting_mm_per_s": 0.61, "Vzz_1e21_V_per_m2": 3.97, "asymmetry": 0, "Vzz_axis": "along c", "contact_hyperfine_field_T": null}}}, "structure": {"cell": {"a": 2.661, "c": 10.542}, "sites": [["Co", "2d", "1/3", "2/3", 0.4113], ["Ru", "1a", 0, 0, 0], ["Ir", "2d", "1/3", "2/3", 0.7913]], "relaxed_in": "r²SCAN", "starting_structure": "a calculated one from the Alexandria database"}, "ground_state": {"method": "r²SCAN", "program": "dft", "energy_above_hull_meV_per_atom": 62, "magnetic_order": "antiferromagnetic", "kind_of_order_is_decided_in_this_method": false}, "notes_on_the_results": {"notes": ["The parameters are for atoms at rest. Velocities are for the γ ray of 73 keV. The splitting has the sign of eQVzz, for the ground level's tabulated quadrupole moment Q of +751 mb (Stone, IAEA, INDC(NDS)-0833, 2021).", "At Ir, a coarser mesh of k-points changes the quadrupole splitting by 0.06 mm/s.", "At Ir the calculation gives a contact hyperfine field of size 27.1 T.", "By Löwdin's projections in the DFT code, Ir's d orbitals hold 7.90 electrons, and dxy + dx²−y² − (dxz + dyz)/2 − dz² is −0.12, with z along the axis of Vzz. These counts move charge from anions to cations, so they compare only between sites with like neighbours, and to about 0.03 electron. A positive imbalance makes Vzz more positive, but uneven p orbitals, which aren't counted, often outweigh it.", "The isomer shift is against Ir metal, from the density at the nucleus by a straight line that is fitted to the measured shifts of 7 sites. So few sites make the known error itself unsure, and five of them are complex ions, which we calculated in salts of our own choice.", "The remaining notes are on the crystal's structure and ground state.", "The magnetic order is undecided, since the lowest states are too close to rank with confidence."]}, "run_times": {"this_property": ["r²SCAN single point with electric field gradients (10 atoms, 3,844 k-points, spin-polarised): 2.0 min on 16 vCPUs (Intel Xeon).", "r²SCAN single point with electric field gradients on a coarser k-mesh as a check (10 atoms, 1,521 k-points, spin-polarised): 59 s on 16 vCPUs (Intel Xeon).", "r²SCAN single point (10 atoms, 900 k-points, spin-polarised): 33 s on 16 vCPUs (AMD EPYC).", "Together these used 56 vCPU-minutes."]}}